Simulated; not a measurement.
{"formula": "Zn2P2S6", "space_group": "C2/m", "property": "the gap and the moments in a hybrid functional", "method": {"name": "a hybrid functional, starting from the crystal as relaxed in r²SCAN+rVV10", "program": "dft", "settings": {"hybrid": "r2SCANh"}, "run_in": "r²SCANh", "as_run": ["The DFT code calculated the crystal as relaxed in r²SCAN+rVV10, with no atom moved, in r²SCANh, which has 10% exact exchange at every range, with the rest of exchange and correlation from r²SCAN."], "in_general": "Bands and any moments are made self-consistent in the hybrid from the ground state's magnetic order, with atoms held and without spin–orbit coupling. The less a crystal screens, the more exact exchange it needs. In our tests against 125 nonmagnetic solids' measured gaps, HSE06 was mostly nearer where PBE0 gave under 5 eV, which averaged 0.5 too wide. PBE0 was nearer above. Beyond 6.5 eV both fell short. The DFT code gives the levels and the moments, and our own scripts find the band edges among them."}, "notes": ["The DFT code calculated the crystal as relaxed in r²SCAN+rVV10, with no atom moved, in r²SCANh, which has 10% exact exchange at every range, with the rest of exchange and correlation from r²SCAN."], "structure": {"cell": {"a": 5.946, "b": 10.297, "c": 6.758, "beta": 106.93}, "sites": [["Zn", "4g", 0, 0.1674, 0], ["P", "4i", 0.4434, 0, 0.8303], ["S", "4i", 0.2505, 0, 0.2462], ["S", "8j", 0.2474, 0.3345, 0.2474]], "relaxed_in": "r²SCAN+rVV10", "starting_structure": "a calculated one from the Materials Project"}, "values": {"band_gap_by_r²SCANh_in_eV": 3.19}, "notes_on_the_results": {"notes": ["Band gap (r²SCANh): 3.19 eV, indirect, from a point near k = (0.33, 1, −0.4) to Γ. The least direct gap is 3.51 eV, at a point near k = (0.27, 1, −0.32). r²SCAN+rVV10's own gap is 2.51 eV, and its least direct gap is 2.82 eV. Here k is in the reciprocal axes of the conventional cell."]}, "run_times": {"this_calculation": ["r²SCANh single point with band energies (10 atoms, 48 k-points, bands at 8 k-points): 20 s on 16 vCPUs (AMD EPYC)."]}}